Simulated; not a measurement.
{"formula": "Rb6Ti2O7", "space_group": "P2_1/c", "property": "relaxed structure and formation energy", "method": {"name": "r²SCAN", "program": "dft", "known_error": "On oxides and halides in our tests, it missed measured formation enthalpies by 0.07 eV per atom and volumes by 1% on average. Its competing phases and elements may have used any of our builds. Put on one zero, their energies agreed within 0.13 meV per atom in nine of ten, but about one magnetic run in fifty ended in another state."}, "notes": ["A learned potential took the relaxation's first steps, and DFT finished it. No distortion of lower symmetry was looked for, except any that an order of spins or orbitals brings, so the crystal may be unstable against one.", "The hull is built from a list of measured and predicted phases of these elements, in the same method. Most of those were relaxed by a learned potential and then loosely by DFT, which in a few left the potential's cell as it was.", "In our tests the cohesive energies of 22 transition metals missed by 0.4 eV per atom on average, and a compound carries its elements' errors in proportion.", "A label such as Rb1 counts that element's sites, in the structure's order.", "The formation energy is relative to bcc Rb, ω-Ti (lower in r²SCAN than its usual form) and O₂ molecules.", "In a wide-gap oxide of Ti, V, Nb, Ta, Mo or W, the gap in r²SCAN is typically 0 to 15% below the measured edge of absorption, by our tests."], "caution": "Some of these results are doubtful; see the notes after them.", "values": {"formation_energy_eV_per_atom": -2.392, "energy_above_hull_meV_per_atom": 0, "cohesive_energy_eV_per_atom": 4.64, "band_gap_eV": 3.91, "gap_is_direct": true, "least_direct_gap_eV": 3.91, "density_g_per_cm3": 3.75, "volume_Å3_per_atom": 21.25, "magnetic_order": "none", "dimensions_of_bonding": 3, "is_polar": false, "nearest_neighbours_Å": {"Ti–O": 1.8, "Rb–O": 2.8}, "neighbours": {"Rb1": "6 O at 2.84 to 3.17 Å [1 more O at 3.74 Å]", "Rb2": "6 O (5 at 2.80 to 3.11 and 1 at 3.59 Å), 1 Ti at 3.57 Å and 2 Rb at 3.57 and 3.59 Å", "Rb3": "6 O at 2.87 to 3.52 Å and 3 Ti (1 at 3.53, 1 at 3.62 and 1 at 3.63 Å) [1 more O at 3.74 Å]", "Ti": "4 O (2 at 1.80, 1 at 1.81 and 1 at 1.89 Å) [TiO₄ tetrahedron]", "O1": "2 Ti at 1.89 Å (180° apart) and 4 Rb (2 at 3.02 and 2 at 3.10 Å)", "O2 and O3": "1 Ti at 1.80 Å and 5 Rb at 2.80 to 3.17 Å", "O4": "1 Ti at 1.81 Å and 6 Rb at 2.84 to 3.59 Å"}, "shortest_distances_of_other_pairs_Å": {"Rb–Ti": 3.47, "Ti–Ti": 3.78}, "lowest_mixture_of_other_formulas": [{"formula": "Rb4TiO4", "space_group": "P2_1/c", "share_of_atoms": 0.6, "formation_energy_eV_per_atom": -2.216, "structure_is_from": "the Materials Project"}, {"formula": "Rb2TiO3", "space_group": "Cmcm", "share_of_atoms": 0.4, "formation_energy_eV_per_atom": -2.622, "structure_is_by_analogy": true}], "energy_above_that_mixture_meV_per_atom": -14}, "structure": {"cell": {"a": 6.847, "b": 9.621, "c": 11.651, "beta": 123.82}, "sites": [["Rb", "4e", 0.0954, 0.2102, 0.2186], ["Rb", "4e", 0.2954, 0.5248, 0.0485], ["Rb", "4e", 0.4553, 0.1518, 0.0746], ["Ti", "4e", 0.1834, 0.6398, 0.6309], ["O", "2a", 0, 0, 0], ["O", "4e", -0.0015, 0.2072, 0.4274], ["O", "4e", 0.2506, 0.5918, 0.7984], ["O", "4e", 0.449, 0.6679, 0.6356]], "relaxed_in": "r²SCAN", "before_relaxation": {"source": "a calculated one from the Materials Project", "space_group": "P2_1/c", "cell": {"a": 6.844, "b": 9.621, "c": 11.672, "beta": 123.78}, "sites": [["Rb", "4e", 0.0965, 0.2104, 0.219], ["Rb", "4e", 0.2955, 0.5253, 0.0474], ["Rb", "4e", 0.457, 0.1511, 0.0759], ["Ti", "4e", 0.183, 0.6404, 0.6303], ["O", "2a", 0, 0, 0], ["O", "4e", 0.0002, 0.2063, 0.428], ["O", "4e", 0.2515, 0.5923, 0.7984], ["O", "4e", 0.4483, 0.6691, 0.6336]]}}, "notes_on_the_results": {"notes": ["Through its 4 O, Ti shares a corner with 1 Ti (Ti–O–Ti 180°). That count leaves out Rb.", "Learned potentials relaxed some other structures of this formula and put them higher, and DFT didn't calculate them, so one may still be lower.", "No moments survive from a start with parallel spins.", "The band gap is direct, at Γ."]}, "run_times": {"relaxation_and_ground_state": ["The learned potential PET-MAD, first guess at the structure, which DFT may not use (30 atoms): 9 s on 4 vCPUs (Intel Xeon).", "r²SCAN single point, 2 runs (30 atoms): 7 s (16 k-points, spin-polarised) and 31 s (60 k-points) on 16 vCPUs.", "r²SCAN relaxation (30 atoms, 16 k-points, 4 steps): 18 s on 16 vCPUs (Intel Xeon).", "r²SCAN single point with band energies, 2 runs (30 atoms, 16 k-points): 4 s (bands at 5 k-points) and 14 s (bands at 68 k-points) on 16 vCPUs (AMD EPYC).", "Together these used 20 vCPU-minutes."]}}